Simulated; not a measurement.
{"formula": "RbSnVCl6", "space_group": "P312", "property": "magnetocrystalline anisotropy and orbital moments", "method": {"name": "r²SCAN with spin–orbit coupling, in the projected form, by second variation", "program": "dft", "known_error": "Our tests hardly cover such a crystal, and so don't give its error. r²SCAN has no unique form for spins that can tilt. On 60 random magnets with small cells, in the DFT code but with older PAW data and coarser k-meshes, the spin–orbit part in its multicollinear form, which we trust less, differed from the projected form's by a median of 21%, and had the other sign for 6. In the projected form, second variation came within 10% of self-consistent runs for 56 of the 58 of those that had both."}, "notes": ["These values belong to the calculated collinear order, which may well not be the real one, and another order would have others.", "The anisotropy is for 0 K, and includes the dipolar energy. We haven't tested the orbital moments against measurements.", "The remaining notes are on the crystal's structure and ground state.", "In our tests on five chlorides and bromides, the gap in r²SCAN with a U was up to 1.5 eV too narrow.", "r²SCAN+U+rVV10 can choose the wrong magnetic order, or give one to a crystal that really has none."], "caution": "Some of these results are doubtful; see the notes after them.", "values": {"anisotropy_constant_MJ_per_m3": -0.11, "anisotropy_energy_meV_per_magnetic_atom": -0.19, "easy_plane_at_right_angles_to": "c", "direction_is_clear_of_the_known_error": null, "spin_magnetisation_T": 0.08, "orbital_moments_μB": {"spins along c": {"V": -0.021}, "spins along [1 −1 0]": {"V": -0.039}}}, "structure": {"cell": {"a": 6.887, "c": 6.769}, "sites": [["Rb", "1a", 0, 0, 0], ["Sn", "1d", "1/3", "2/3", 0.5], ["V", "1f", "2/3", "1/3", 0.5], ["Cl", "6l", 0.3892, 0.0443, 0.7069]], "relaxed_in": "r²SCAN+U+rVV10 (U = 1 eV on V)", "starting_structure": "a calculated one from the Alexandria database"}, "ground_state": {"method": "r²SCAN+U+rVV10", "program": "dft", "energy_above_hull_meV_per_atom": 87, "magnetic_order": "ferromagnetic", "kind_of_order_is_decided_in_this_method": false}, "notes_on_the_results": {"notes": ["These values may be far off, even in sign, since it is an insulator whose V has 2 of one spin's d orbitals, and none of the other's, over 80% full.", "Spin–orbit coupling is added to the collinear state by second variation. In r²SCAN the spin moments within atomic spheres are V 1.78 μB. This calculation leaves out the U, so its moments and gap differ from the ground state's. Without spin–orbit coupling, and on a rough k-mesh, the gap is about 0.5 eV.", "The spins come out lying in the plane at right angles to c. Along c they cost 0.185 meV per magnetic atom more, so K = −0.107 MJ/m³, to within about 0.003 from the k-points and their smearing. In our tests on insulators semilocal functionals have missed by as much as this K, so which direction is easiest is in some doubt.", "In meV per magnetic atom, the energy along [1 −1 0] less that along c is made of −0.185 from spin–orbit coupling in second variation and −0.001 from the dipolar fields between the atoms (without a sample's shape). Half the change in each element's spin–orbit energy is Rb +0.000, Sn +0.005, V −0.146, Cl −0.041. That splits what two elements cause together equally between them, and would add up to the first part if second order were exact.", "Orbital moments are means over a site's atoms, projected on orthogonalised (Löwdin) atomic orbitals, in second variation, and positive where parallel to the atom's spin.", "The anisotropy field 2|K|/M would be 3.20 T, but no field, magnetic hardness or energy product is given as a value where μ₀M is under 0.2 T.", "The dipolar part is summed over the spin density of the run without spin–orbit coupling. It leaves out each atom's field on itself, taking an atom to be all the points that lie nearest to it. With touching spheres as the atoms, it would be −0.002 meV per magnetic atom, in place of −0.001.", "In its projected form, r²SCAN sees the spin density only along the direction that is being tested, so a tilt of the spins away from that direction has no exchange field.", "The finest k-mesh has 512 points, with a smearing of 0.05 eV. The directions are compared by their free energies at that smearing. The PAW data and the cutoff, of 429 eV, are the defaults of the DFT code.", "The remaining notes are on the crystal's structure and ground state.", "The magnetic order is undecided, since the lowest states are too close to rank with confidence."]}, "run_times": {"this_property": ["r²SCAN single point (9 atoms, 4×4×4 k-mesh, spin-polarised): 14 s on 4 vCPUs (Intel Xeon).", "NumPy and SciPy, dipolar sum over the spin density: 5 s on 4 vCPUs (Intel Xeon).", "r²SCAN single point with force-theorem magnetic anisotropy, continued from the converged state (9 atoms, 4×4×4 k-mesh, 8×8×8 k-mesh for the non-self-consistent bands, spin-polarised): 57 s on 4 vCPUs (Intel Xeon).", "Together these used 5.1 vCPU-minutes."]}}